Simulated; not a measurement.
{"formula": "K2Ni2Se5", "space_group": "C2/c", "property": "core-level shift in X-ray photoemission", "of": {"line": "Se 3d", "reference": "2H-NbSe₂, in space group 194"}, "method": {"name": "r²SCAN without spin–orbit coupling, with a core electron lifted to the Fermi level on one atom in a supercell of 54 atoms, and the valence electrons relaxed (ΔSCF). Our own script subtracts the reference crystal's result", "program": "VASP 6.6.1", "known_error": "Our only tests on magnets were ten lines of Fe, Co, Ni, NiO, Co₃Sn₂S₂, CuBi₂O₄ and VN (to which r²SCAN gives moments), of which divalent Cu's lay 1.5 eV below the measured one, and the others from 0.7 below to 0.4 above, while in ionic oxides without moments most lines were about 1 eV too high."}, "notes": ["The spins were started in the crystal's antiferromagnetic order. The reference, 2H-NbSe₂, is calculated with no moments allowed, so any shift includes what the moments themselves do.", "The sites of Se are numbered as the structure lists them, and a value without a site is the mean over its atoms.", "A positive shift is a higher binding energy than the reference's. The initial-state part is from the level's depth in the ground state, and the screening part is positive where the hole is screened less well than in the reference. Satellites, vibrations and surfaces are left out.", "The level's depth is from the crystal's own cell, and the screening part from two runs of the supercell with the same settings, with the hole and without. There the hole's atom is a species of its own, and the others may have softer PAW files.", "The reference was calculated at its measured structure.", "The remaining notes are on the crystal's structure and ground state.", "Without a U, r²SCAN+rVV10 can turn an insulating sulfide or selenide with moments into a metal, as r²SCAN did GaV₄S₈ in our tests, though most such metals had no gap in HSE06 either."], "caution": "The crystal's structure or ground state is in some doubt; see the notes after the results.", "structure": {"cell": {"a": 10.44, "b": 8.004, "c": 11.022, "beta": 111.34}, "sites": [["K", "8f", 0.2383, 0.1808, 0.3214], ["Ni", "8f", 0.0942, 0.3375, 0.9469], ["Se", "4e", 0, 0.8263, 0.25], ["Se", "8f", -0.0013, 0.4016, 0.3905], ["Se", "8f", 0.1808, 0.0776, 0.0216]], "relaxed_in": "r²SCAN+rVV10", "starting_structure": "a calculated one from the Open Quantum Materials Database"}, "values": {"binding_energy_from_the_fermi_level_eV": 52.96, "binding_energy_shift_eV": -0.14, "initial_state_part_eV": 0.21, "screening_part_eV": -0.35, "binding_energy_from_the_fermi_level_by_site_eV": {"Se1": 52.86, "Se2": 53.14, "Se3": 52.82}, "binding_energy_shift_by_site_eV": {"Se1": -0.24, "Se2": 0.04, "Se3": -0.28}, "initial_state_part_by_site_eV": {"Se1": 0.12, "Se2": 0.3, "Se3": 0.16}, "screening_part_by_site_eV": {"Se1": -0.36, "Se2": -0.26, "Se3": -0.43}, "counted_from": "the Fermi level", "reference_counted_from": "the Fermi level"}, "ground_state": {"method": "r²SCAN+rVV10", "program": "our DFT code", "energy_above_hull_meV_per_atom": 96, "magnetic_order": "antiferromagnetic"}, "notes_on_the_results": {"notes": ["The remaining notes are on the crystal's structure and ground state.", "DFT often gives a metal weak moments that the real one lacks, so this one's may not be real."]}, "run_times": {"this_property": ["VASP, r²SCAN ground state with its core levels, 2 runs: 56 s (6 atoms, 784 k-points) and 21 min (18 atoms, 192 k-points, spin-polarised) on 16 vCPUs.", "VASP, r²SCAN ΔSCF core-level binding energy from a ground state and a core-hole run, 4 runs (54 atoms, 3×3×3 k-mesh): from 11 min to 53 min (spin-polarised) on 16 vCPUs (AMD EPYC), summing to 2.4 h.", "Together these used 44 vCPU-hours.", "Its runs, timed or not, include those on its reference."]}}